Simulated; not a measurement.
{"formula": "Ta2Ir2GaSb", "space_group": "I-42d", "property": "Mössbauer parameters", "of": {"nucleus": "121Sb"}, "method": {"name": "r²SCAN", "program": "dft", "known_error": "In our tests its isomer shifts missed 16 measured ones by 0.5 mm/s on average, and its quadrupole couplings missed 83 measured ones of various elements, three of them Sb's, by 10% in the median."}, "notes": ["The parameters are for atoms at rest. Velocities are for the γ ray of 37.13 keV. The coupling is eQVzz, for the ground level's tabulated quadrupole moment Q of −543 mb (Stone, IAEA, INDC(NDS)-0833, 2021).", "The isomer shift is against InSb, from the density at the nucleus by a straight line that is fitted to the measured shifts of 16 sites. In our tests that line put InSb itself at +0.47 mm/s, and not at zero. How well it ranks similar crystals hasn't been tested.", "Spin–orbit coupling is left out, which can move the gradients at and beside Ta, Ir and Sb. In our tests it moved some heavy elements' by next to nothing, and Bi's in Bi₂Se₃ by over half.", "The remaining notes are on the crystal's structure and ground state.", "In an intermetallic compound, boride, carbide or silicide of a transition metal, the gap in r²SCAN can be too wide as well as too narrow."], "values": {"sites": {"Sb": {"isomer_shift_mm_per_s": 3.16, "quadrupole_coupling_mm_per_s": -0.55, "Vzz_1e21_V_per_m2": 1.25, "asymmetry": 0, "Vzz_axis": "along c"}}}, "structure": {"cell": {"a": 6.103, "c": 12.18}, "sites": [["Ta", "8c", 0, 0, 0.2446], ["Ir", "8d", 0.247, 0.25, 0.125], ["Ga", "4a", 0, 0, 0], ["Sb", "4b", 0, 0, 0.5]], "relaxed_in": "r²SCAN", "starting_structure": "a calculated one from the Open Quantum Materials Database"}, "ground_state": {"method": "r²SCAN", "program": "dft", "energy_above_hull_meV_per_atom": 0, "magnetic_order": "none"}, "notes_on_the_results": {"notes": ["By Löwdin's projections, Sb's valence shell holds 1.50 s and 3.57 p electrons, of which the p orbital along the axis of Vzz holds 1.19 electrons, and the two across it 1.19 each on average. These counts move charge from anions to cations, so they compare only between sites with like neighbours, and to about 0.03 electron. In our tests an imbalance of under 0.2 electron followed the gradient poorly. In a few test crystals an s electron was worth about −19 mm/s of shift, and a p electron +1."]}, "run_times": {"this_property": ["r²SCAN single point with electric field gradients (12 atoms, 200 k-points): 18 s on 4 vCPUs (AMD EPYC).", "r²SCAN single point (12 atoms, 200 k-points): 27 s on 4 vCPUs (AMD EPYC).", "Together these used 3.0 vCPU-minutes."]}}